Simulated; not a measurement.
{"formula": "Hf9InAl2", "space_group": "P4/mmm", "property": "Bader charges", "method": {"name": "r²SCAN, with Bader's analysis of the density", "program": "our DFT code", "known_error": "In our tests on over 100 crystals, our DFT code's and VASP's mean charges of an element differed by 0.01 e in the median, and by about 0.3 e at most, in perchlorates, where our DFT code's match a calculation with all the electrons."}, "notes": ["Sites are numbered by element in the order of the structure's list, and are given only where an element's atoms differ by 0.05 e or more.", "A Bader charge is not an oxidation state: in a salt it's usually smaller, and in an alloy it also counts how the atoms share the space.", "Our own script averages the atoms' charges, and gives any maximum of the density on a bond between two like atoms of a non-metal or metalloid to those atoms.", "Electrons between the atoms, as in an electride, count as an atom's unless the density has a maximum there.", "The values leave out spin–orbit coupling."], "structure": {"cell": {"a": 4.352, "c": 13.059}, "sites": [["Hf", "1a", 0, 0, 0], ["Hf", "2e", 0, 0.5, 0.5], ["Hf", "2g", 0, 0, 0.3357], ["Hf", "4i", 0, 0.5, 0.1723], ["In", "1c", 0.5, 0.5, 0], ["Al", "2h", 0.5, 0.5, 0.3352]], "relaxed_in": "r²SCAN", "starting_structure": "a calculated one from the Alexandria database"}, "values": {"mean_charges_e": {"Hf": 0.35, "In": -1.29, "Al": -0.93}, "charges_of_unlike_sites_e": {"Hf1": 0.47, "Hf2": 0.32, "Hf3": 0.3, "Hf4": 0.36}, "mean_basin_volumes_Å3": {"Hf": 19.8, "In": 26.0, "Al": 21.5}}, "ground_state": {"method": "r²SCAN", "program": "our DFT code", "energy_above_hull_meV_per_atom": 11, "magnetic_order": "none"}, "run_times": {"this_property": ["Our DFT code, r²SCAN single point with Bader charges (12 atoms, 384 k-points): 54 s on 4 vCPUs (AMD EPYC)."]}}